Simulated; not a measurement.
{"formula": "AcNpHfO6", "space_group": "P-31c", "property": "relaxed structure and formation energy", "method": {"name": "r²SCAN+U (U = 1 eV on Np)", "program": "dft", "known_error": "On 18 oxides and halides of Np and Pu in our tests, each left out of the fit of its elements' energies, it missed measured formation enthalpies by 0.04 eV per atom on average, but, partly against estimated enthalpies, it put some halides 0.05 to 0.27 too low."}, "notes": ["A learned potential took the relaxation's first steps, and DFT finished it. No distortion of lower symmetry was looked for, except any that an order of spins or orbitals brings, so the crystal may be unstable against one.", "The values with spin–orbit coupling rest on a further run, with no atom moved and the spins started along c. All the others leave it out.", "The hull is built from a list of measured and predicted phases of these elements, in the same method. Most of those were relaxed by a learned potential and then loosely by DFT, which in a few left the potential's cell as it was.", "The energies of the metals with a U, and of O₂, F₂ and Cl₂, each have a shift that is fitted to measured formation enthalpies.", "The formation energy is relative to fcc Ac, Np's fitted energy, hcp Hf and O₂'s fitted energy.", "Our list of phases has no other structure of this formula, so none was compared.", "The moments on neptunium are the spins alone, without the orbital moment, which opposes the spin and is usually as large or larger. The real moments on neptunium, and their order, may be quite different, or they may vanish.", "Actinium and neptunium have no stable isotopes, so this crystal is radioactive.", "The formation energy isn't corrected for spin–orbit coupling.", "In our tests on NpO₂ and PuO₂, the gap in r²SCAN+U was 0.9 to 1.4 eV too narrow (against the measured gaps in McCleskey et al., J. Appl. Phys. 113, 013515, 2013).", "With spin–orbit coupling a gap in r²SCAN+U is usually too narrow, so it needn't be nearer the real one than the gap without.", "r²SCAN+U can choose the wrong magnetic order, or give one to a crystal that really has none."], "caution": "Some of these results are doubtful; see the notes after them.", "values": {"formation_energy_eV_per_atom": -3.592, "energy_above_hull_meV_per_atom": 93, "band_gap_eV": 1.72, "gap_is_direct": true, "least_direct_gap_eV": 1.72, "density_g_per_cm3": 8.46, "volume_Å3_per_atom": 16.11, "magnetic_order": "ferromagnetic", "kind_of_order_is_decided_in_this_method": false, "net_moment_μB_per_formula_unit": 2.0, "band_gap_with_spin_orbit_eV": 1.33, "dimensions_of_bonding": 3, "is_polar": false, "nearest_neighbours_Å": {"Hf–O": 2.09, "Np–O": 2.14, "Ac–O": 2.56}, "neighbours": {"Ac": "6 O at 2.56 Å [AcO₆ octahedron]", "Np": "6 O at 2.14 Å [NpO₆ octahedron, angles 78 to 95°]", "Hf": "6 O at 2.09 Å [HfO₆ octahedron, angles 80 to 94°]", "O": "1 Hf at 2.09 Å, 1 Np at 2.14 Å and 1 Ac at 2.56 Å"}, "shortest_distances_of_other_pairs_Å": {"Np–Hf": 3.27}, "lowest_mixture_of_other_formulas": [{"formula": "AcNpO4", "space_group": "C2/c", "share_of_atoms": 0.667, "formation_energy_eV_per_atom": -3.576, "structure_is_from": "our own calculations"}, {"formula": "HfO2", "space_group": "P2_1/c", "share_of_atoms": 0.333, "formation_energy_eV_per_atom": -3.9, "structure_is_from": "the Materials Project"}], "energy_above_that_mixture_meV_per_atom": 93}, "structure": {"cell": {"a": 5.656, "c": 10.466}, "sites": [["Ac", "2b", 0, 0, 0], ["Np", "2c", "1/3", "2/3", 0.25], ["Hf", "2d", "2/3", "1/3", 0.25], ["O", "12i", 0.007, 0.3715, 0.6427]], "relaxed_in": "r²SCAN+U (U = 1 eV on Np)", "before_relaxation": {"source": "a calculated one from the Alexandria database", "space_group": "P-31c", "cell": {"a": 5.677, "c": 10.49}, "sites": [["Ac", "2b", 0, 0, 0], ["Np", "2c", "1/3", "2/3", 0.25], ["Hf", "2d", "2/3", "1/3", 0.25], ["O", "12i", 0.0067, 0.3694, 0.6434]]}}, "notes_on_the_results": {"notes": ["Through its 6 O, Ac shares corners with 6 Np and 6 Hf. Through its 6 O, Np shares edges with 3 Hf, and corners with 6 Ac. Through its 6 O, Hf shares edges with 3 Np, and corners with 6 Ac.", "The magnetic order is undecided, since the lowest states are too close to rank with confidence.", "Occupations of the f shells' natural orbitals, out of 1 for each spin, with U = 1 eV on Np: Np, majority 0.99 × 2, 0.27 × 2, 0.21, 0.09 × 2 and minority 0.20, 0.16 × 2, 0.08 × 2, 0.06, 0.01. These 5f orbitals are found without spin–orbit coupling, which would mix them, so the real states are combinations of them.", "The electrons with a U may settle in several states, and this is the lowest that a search found in this cell.", "The band gap is direct, at M. Both edges of the gap belong to the majority spin."]}, "run_times": {"relaxation_and_ground_state": ["The learned potential PET-OMat, first guess at the structure, which DFT may not use (18 atoms): 7 s on 4 vCPUs (AMD EPYC).", "r²SCAN+U single point, 7 runs (18 atoms): from 14 s (32 k-points, light settings) to 51 s (32 k-points, spin-polarised, light settings) on 4 vCPUs (Intel Xeon), summing to 5.2 min.", "r²SCAN+U single point, 7 runs (spin-polarised): from 19 s to 61 s (both of those: 36 atoms, 16 k-points, light settings) on 16 vCPUs (Intel Xeon), summing to 5.2 min.", "r²SCAN+U search for the lowest filling of the orbitals, 2 runs (18 atoms, 12 k-points, spin-polarised, light settings): 24 to 38 s each on 4 vCPUs (Intel Xeon).", "r²SCAN+U relaxation (18 atoms, 48 k-points, spin-polarised, 6 steps): 82 s on 16 vCPUs (Intel Xeon).", "r²SCAN+U single point with band energies, 2 runs (18 atoms, 196 k-points, spin-polarised): 34 s (bands at 36 k-points) and 46 s (bands at 9 k-points) on 16 vCPUs (Intel Xeon).", "r²SCAN+U single point with band energies (18 atoms, 32 k-points, bands at 10 k-points, spin-polarised): 79 s on 4 vCPUs (Intel Xeon).", "r²SCAN+U+SOC single point with band energies, 2 runs (18 atoms, 32 k-points): 3.6 min (bands at 10 k-points) and 8.9 min (with a search for the band edges over many further k-points) on 16 vCPUs (Intel Xeon).", "Together these used 5.9 vCPU-hours."]}}